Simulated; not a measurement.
{"formula": "CsPbAsCl6", "space_group": "P312", "property": "electric field gradients and quadrupole couplings", "method": {"name": "r²SCAN+rVV10", "program": "dft", "known_error": "In our tests on 74 crystals, 83 quadrupole couplings of various elements lay typically 10% from the measured ones, and within 25% four times in five, though small ones can be far off."}, "notes": ["The gradients are for atoms at rest. Vzz is the tensor's principal value of largest size. A coupling is the size of eQVzz/h, for the isotope's tabulated quadrupole moment Q (Stone, IAEA, INDC(NDS)-0833, 2021).", "Spin–orbit coupling is left out, which can move the gradients at and beside Pb. In our tests it moved some heavy elements' by next to nothing, and Bi's in Bi₂Se₃ by over half.", "We haven't compared a gradient at Pb with measurement, so the known error doesn't cover it.", "The remaining notes are on the crystal's structure and ground state.", "Without spin–orbit coupling, the gap in r²SCAN+rVV10 of a halide of Tl or Pb is typically about 10% too narrow.", "With spin–orbit coupling a gap in r²SCAN+rVV10 is usually too narrow, so it needn't be nearer the real one than the gap without."], "structure": {"cell": {"a": 7.052, "c": 7.421}, "sites": [["Cs", "1a", 0, 0, 0], ["Pb", "1d", "1/3", "2/3", 0.5], ["As", "1f", "2/3", "1/3", 0.5], ["Cl", "6l", 0.3885, 0.0404, 0.7017]], "relaxed_in": "r²SCAN+rVV10", "starting_structure": "a calculated one from the Alexandria database"}, "values": {"sites": {"Cs": {"Vzz_1e21_V_per_m2": -4.07, "asymmetry": 0.0, "isotope": "133Cs", "quadrupole_coupling_size_MHz": 0.338, "highest_NQR_line_MHz": 0.072}, "Pb": {"Vzz_1e21_V_per_m2": 6.76, "asymmetry": 0.0}, "As": {"Vzz_1e21_V_per_m2": 0.186, "asymmetry": 0.0, "isotope": "75As", "quadrupole_coupling_size_MHz": 1.4, "highest_NQR_line_MHz": 0.7}, "Cl": {"Vzz_1e21_V_per_m2": 11.6, "asymmetry": 0.62, "Vzz_axis": "towards a neighbouring As", "isotope": "35Cl", "quadrupole_coupling_size_MHz": 22.9, "highest_NQR_line_MHz": 12.2}}}, "ground_state": {"method": "r²SCAN+rVV10", "program": "dft", "energy_above_hull_meV_per_atom": 119, "magnetic_order": "none"}, "notes_on_the_results": {"notes": ["By Löwdin's projections, Cl's p orbital along the axis of Vzz holds 1.65 electrons, and the two across it 1.88 each on average. These counts move charge from anions to cations, so they compare only between sites with like neighbours, and to about 0.03 electron. In our tests such counts followed large changes of a gradient, but not always those of about 10%."]}, "run_times": {"this_property": ["r²SCAN+rVV10 single point with electric field gradients (9 atoms, 150 k-points): 27 s on 4 vCPUs (Intel Xeon).", "r²SCAN+rVV10 single point (9 atoms, 150 k-points): 49 s on 4 vCPUs (Intel Xeon).", "Together these used 5.1 vCPU-minutes."]}}